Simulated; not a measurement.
{"formula": "Zr4FeCoP2", "space_group": "Pm", "property": "magnetic ground state among collinear orders", "method": {"name": "r²SCAN", "program": "dft", "known_error": "On metals of V to Ni other than oxides and halides in our tests, it told rightly whether a magnet has a net moment or is an antiferromagnet in 82 of 96, made strong magnets' net moments 14% too large on average, and gave moments to 13 of 22 that have no magnetic order. Its competing phases and elements may have used any of our builds. Put on one zero, their energies agreed within 0.13 meV per atom in nine of ten, but about one magnetic run in fifty ended in another state."}, "notes": ["The moments are spins alone, and a site's is that within a sphere whose radius is about 0.4 of its atom's shortest bond.", "A label such as Zr1 counts that element's sites, in the structure's order.", "r²SCAN puts the magnetic metals Cr, Fe and Co too low in energy beside many of their compounds, so one that has been made can seem unstable, most of all where that element is among its competing phases.", "Plain r²SCAN's moments in the antiferromagnetic metals that we tested were about right where the measured ones are large, but 1 to 2 μB too high where those are about 2 μB or less. Plain r²SCAN also gives moments, small or large, to many metals that have no magnetic order."], "caution": "Some of these results are doubtful; see the notes after them.", "values": {"magnetic_order": "antiferromagnetic", "kind_of_order_is_decided_in_this_method": true, "net_moment_μB_per_formula_unit": 0.0, "site_moments_μB": {"Zr1": [0.06, -0.06], "Zr3": [0.11, -0.11], "Zr4": [0.12, -0.12], "Fe": [2.1, -2.1], "Co": [0.24, -0.24]}, "list_of_orders": [{"order": "the ground state's order (spins opposed in none of the Fe–Fe pairs at 3.61 Å, none at 5.29 Å and all at 7.53 Å)", "energy_meV_per_magnetic_atom": -19.1}, {"order": "spins opposed in none of the Fe–Fe pairs at 3.61 Å, none at 5.29 Å and half at 7.53 Å", "energy_meV_per_magnetic_atom": -10.1}, {"order": "parallel spins", "energy_meV_per_magnetic_atom": 0}, {"order": "spins opposed in none of the Fe–Fe pairs at 3.61 Å, all at 5.29 Å and none at 7.53 Å", "energy_meV_per_magnetic_atom": 11.3}, {"order": "spins opposed in all of the Fe–Fe pairs at 3.61 Å, none at 5.29 Å and none at 7.53 Å", "energy_meV_per_magnetic_atom": 86}]}, "structure": {"cell": {"a": 5.285, "b": 3.613, "c": 7.52, "beta": 109.96}, "sites": [["Zr", "1a", 0, 0, 0], ["Zr", "1a", 0.4789, 0, 0.4781], ["Zr", "1b", 0.0622, 0.5, 0.6336], ["Zr", "1b", 0.5552, 0.5, 0.1317], ["Fe", "1a", 0.4069, 0, 0.8459], ["Co", "1b", 0.1327, 0.5, 0.2718], ["P", "1a", 0.9162, 0, 0.3471], ["P", "1b", 0.6364, 0.5, 0.7712]], "relaxed_in": "r²SCAN", "starting_structure": "a calculated one from the Open Quantum Materials Database"}, "ground_state": {"method": "r²SCAN", "program": "dft", "energy_above_hull_meV_per_atom": 75}, "notes_on_the_results": {"notes": ["By their coarse meshes of k-points, the list's energies can be several meV off.", "Spins are parallel out to 7.23 Å, and opposed in all of the Fe–Fe pairs at 7.52 Å and in all at 7.57 Å. The spins form alternating (001) layers, 7.1 Å apart.", "This is the lowest state found from 16 collinear starts. The list's distances and energies, per Fe, are from rougher runs with fewer k-points, on the structure relaxed from parallel spins. With the two compared states relaxed and with the full k-points, this state lies 20 meV per Fe below parallel spins. The list leaves out further states, from +26 up."]}}